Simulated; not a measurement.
{"material": "CuAu(101) on V₂C(110) (ζ-Fe₂N structure)", "family": "metal films on conducting carbides and nitrides", "design": {"metal": "CuAu(101)", "substrate": "V2C(110)"}, "interface": "CuAu(101) on V₂C(110) (ζ-Fe₂N structure)", "metal_structure": "L1₀", "model": "A clean film on a clean face, at 0 K. It is strained to a common cell with at least six of its atoms to a layer, and never to a smaller one or a multiple of that, even where the two lattices match, so it usually meets the face at many different sites. The work of adhesion is the work to part them, or twice the metal's surface energy if that is less. The contact angle follows from it by the Young–Dupré equation.", "method": "r²SCAN+rVV10 with PAW at 450 eV, in the DFT code. The learned potential PET-MAD searched for the face's reconstruction and the film's placing, and DFT relaxed the lowest that it found, with the ceramic's lower half held and the film's outer layers rigid. There is no dipole correction. Each material's crystal and surface energy, and an insulator's band edges, were calculated once beforehand, and aren't among this design's timed runs.", "check_against_measurements": {"summary": "The work of adhesion was compared with published wetting, mostly read at second hand (Samsonov 1980, Xiao 1996, Nicholas 1998, Frage 2002, and others). Nearly all is of liquid drops, whose works were divided by 0.78, the median ratio of the liquids' measured tensions to the calculated surface energies. Only six pairs on these crystals were scored, too few for a verdict. Changes between Ag, Cu, Co and Ni on TiN were 0.89 J/m² off, against 1.68 for predicting none. The one change of substrate was 2.7 J/m² off, against a single doubtful angle for Co on ZrN, so the least change is supported only for a change of metal. On TiN and TiC, Ag, Cu, Co and Sn came out 0.5 to 1.2 J/m² too high. Pairs that reacted in the laboratory or were disputed were left out, though some are allowed here, such as Co on TiC. The angle was not scored, and the height is unchecked. Those six are all on the rock salt structure. Two that were found later, Cu on Mo₂C and Ag on Ti₂SnC, were missed by 0.1 and 0.2 J/m². The second was calculated to wet fully, so its value is just twice silver's surface energy. The other structures are unchecked, as are films of Sb, Bi and compounds.", "properties": {"work of adhesion": {"bar": "missed, with an error in a change of 1.30 J/m² where at most 0.45 was allowed, on 4 independent changes where 8 were needed", "least_change_taken_as_resolved": "1.5 J/m²"}}}, "warnings": ["The film is perfectly ordered, and none of its elements is let gather at a face. Its contact angle is only formal."], "caution": "Some of these results are doubtful; see the notes after them.", "work_of_adhesion_J_per_m2": 2.81, "work_to_part_J_per_m2": 3.42, "work_to_part_before_sides_relax_J_per_m2": 4.65, "work_to_part_by_PET_MAD_J_per_m2": 2.57, "contact_angle_degrees": 0, "metal_surface_energy_J_per_m2": 1.41, "ceramic_surface_energy_mean_of_both_faces_J_per_m2": 3.64, "first_layer_above_highest_ceramic_atom_angstrom": 1.57, "first_layer_to_nearest_ceramic_atom": {"Au–V": {"least_angstrom": 2.49, "mean_angstrom": 2.65}, "Au–C": {"least_angstrom": 2.54, "mean_angstrom": 3.22}, "Cu–V": {"least_angstrom": 2.45, "mean_angstrom": 2.6}, "Cu–C": {"least_angstrom": 1.95, "mean_angstrom": 2.58}}, "in_the_top_angstrom_of_a_cell_of_the_bare_face": "4 V and 2 C", "area_angstrom2": 145.5, "film_principal_strains": [0.0493, -0.0231], "angle_as_laid_between_film_shortest_in_plane_bond_and_face_shortest_repeat_degrees": 47.6, "k_mesh": [2, 2, 1], "crystals": ["V₂C is indexed in Pbcn, with a = 4.503 Å, b = 5.727 Å, c = 4.994 Å, as DFT relaxed it. It started from the Crystallography Open Database's entry 1533881, which PET-MAD relaxed first.", "CuAu is indexed in P4/mmm, with a = 2.845 Å, c = 3.533 Å, as DFT relaxed it. It started from the Crystallography Open Database's entry 9004223, which PET-MAD relaxed first."], "structure_relaxed_by_PET_MAD": {"cell_angstrom": [[-7.286, 9.988, 0.0], [-7.286, -9.988, 0.0], [0.0, 0.0, 29.157]], "elements": ["V", "V", "V", "V", "V", "V", "V", "V", "V", "V", "V", "V", "V", "V", "V", "V", "C", "C", "C", "C", "C", "C", "C", "C", "C", "C", "C", "C", "C", "C", "C", "C", "V", "V", "V", "V", "V", "V", "V", "V", "V", "V", "V", "V", "V", "V", "V", "V", "V", "V", "V", "V", "V", "V", "V", "V", "V", "V", "V", "V", "V", "V", "V", "V", "C", "C", "C", "C", "C", "C", "C", "C", "C", "C", "C", "C", "C", "C", "C", "C", "V", "V", "V", "V", "V", "V", "V", "V", "V", "V", "V", "V", "V", "V", "V", "V", "V", "V", "V", "V", "V", "V", "V", "V", "V", "V", "V", "V", "V", "V", "V", "V", "C", "C", "C", "C", "C", "C", "C", "C", "C", "C", "C", "C", "C", "C", "C", "C", "V", "V", "V", "V", "V", "V", "V", "V", "V", "V", "V", "V", "V", "V", "V", "V", "Cu", "Cu", "Cu", "Cu", "Cu", "Cu", "Cu", "Cu", "Cu", "Cu", "Cu", "Au", "Au", "Au", "Au", "Au", "Au", "Au", "Au", "Au", "Au", "Au", "Cu", "Cu", "Cu", "Cu", "Cu", "Cu", "Cu", "Cu", "Cu", "Cu", "Cu", "Au", "Au", "Au", "Au", "Au", "Au", "Au", "Au", "Au", "Au", "Au", "Cu", "Cu", "Cu", "Cu", "Cu", "Cu", "Cu", "Cu", "Cu", "Cu", "Cu", "Au", "Au", "Au", "Au", "Au", "Au", "Au", "Au", "Au", "Au", "Au", "Cu", "Cu", "Cu", "Cu", "Cu", "Cu", "Cu", "Cu", "Cu", "Cu", "Cu", "Au", "Au", "Au", "Au", "Au", "Au", "Au", "Au", "Au", "Au", "Au"], "positions_angstrom": [[-10.632, -2.856, 5.5], [-3.346, 2.138, 5.5], [-10.632, 2.138, 5.5], [-3.346, -2.856, 5.5], [-6.988, 5.353, 5.5], [-6.988, 0.359, 5.5], [-14.273, 0.359, 5.5], [-6.988, -4.635, 5.5], [-11.749, -0.462, 6.363], [-4.463, 4.532, 6.363], [-4.463, -5.456, 6.363], [-4.463, -0.462, 6.363], [-8.106, -2.035, 6.362], [-8.106, -7.03, 6.362], [-8.106, 2.958, 6.362], [-8.106, 7.952, 6.362], [-13.554, -1.317, 5.989], [-6.268, 3.677, 5.989], [-6.268, -6.311, 5.989], [-6.268, -1.317, 5.989], [-9.911, -1.181, 5.989], [-9.911, -6.175, 5.989], [-9.911, 3.813, 5.989], [-2.626, -1.181, 5.989], [-7.427, -3.745, 7.144], [-7.427, -8.739, 7.144], [-7.427, 1.249, 7.144], [-7.427, 6.243, 7.144], [-11.07, -3.746, 7.144], [-3.784, 1.248, 7.144], [-11.07, 1.248, 7.144], [-3.784, -3.746, 7.144], [-9.254, -4.608, 7.074], [-1.968, 0.386, 7.074], [-9.254, 0.386, 7.074], [-9.254, 5.38, 7.074], [-5.611, 7.104, 7.074], [-5.611, 2.11, 7.074], [-12.897, 2.11, 7.074], [-5.611, -2.884, 7.074], [-10.301, -2.076, 7.968], [-3.015, 2.918, 7.968], [-10.301, 2.918, 7.968], [-3.015, -2.076, 7.968], [-13.944, -0.422, 7.967], [-6.658, 4.572, 7.967], [-6.658, -5.416, 7.967], [-6.658, -0.422, 7.967], [-7.798, -2.879, 8.883], [-7.798, -7.873, 8.883], [-7.798, 2.115, 8.883], [-7.798, 7.109, 8.883], [-4.155, 5.376, 8.883], [-4.155, 0.382, 8.883], [-11.441, 0.382, 8.883], [-4.155, -4.612, 8.883], [-8.856, -0.379, 9.702], [-8.856, -5.373, 9.702], [-8.856, 4.615, 9.702], [-1.57, -0.379, 9.702], [-12.499, -2.118, 9.702], [-5.213, 2.876, 9.702], [-5.213, -7.112, 9.702], [-5.213, -2.118, 9.702], [-7.048, 8.74, 9.756], [-7.048, 3.746, 9.756], [-7.048, -6.242, 9.756], [-7.048, -1.248, 9.756], [-10.691, -1.248, 9.756], [-3.406, 3.746, 9.756], [-10.691, 3.746, 9.756], [-3.406, -1.248, 9.756], [-8.195, -3.745, 10.656], [-8.194, -8.741, 10.654], [-8.196, 1.248, 10.66], [-8.194, 6.24, 10.663], [-11.843, -3.741, 10.659], [-4.556, 1.254, 10.649], [-11.841, 1.254, 10.648], [-4.556, -3.74, 10.649], [-6.386, 5.367, 10.701], [-6.387, 0.376, 10.69], [-13.67, 0.372, 10.684], [-6.387, -4.617, 10.681], [-10.025, -2.878, 10.687], [-2.736, 2.124, 10.686], [-10.024, 2.122, 10.689], [-2.736, -2.874, 10.693], [-11.077, -0.372, 11.525], [-3.805, 4.622, 11.546], [-11.095, 4.619, 11.525], [-3.794, -0.367, 11.53], [-7.438, -2.113, 11.555], [-7.432, -7.114, 11.552], [-7.438, 2.88, 11.558], [-7.441, 7.87, 11.56], [-12.307, -2.888, 12.434], [-5.034, 2.162, 12.386], [-12.322, 2.106, 12.405], [-5.028, -2.862, 12.4], [-8.633, -4.636, 12.417], [-1.367, 0.364, 12.409], [-8.639, 0.374, 12.424], [-8.615, 5.355, 12.433], [-13.359, -0.386, 13.301], [-6.058, 4.638, 13.41], [-6.086, -5.365, 13.375], [-6.077, -0.366, 13.356], [-9.684, -2.144, 13.302], [-2.439, 2.869, 13.274], [-9.71, 2.879, 13.301], [-2.409, -2.115, 13.339], [-11.523, -1.237, 13.251], [-4.258, 3.749, 13.323], [-11.554, 3.754, 13.257], [-4.246, -1.214, 13.265], [-7.88, -1.274, 13.348], [-7.912, -6.254, 13.334], [-7.874, 3.73, 13.356], [-7.884, 8.724, 13.353], [-5.389, 6.269, 14.312], [-5.428, 1.29, 14.172], [-12.744, 1.228, 14.274], [-5.41, -3.735, 14.236], [-9.035, -3.755, 14.234], [-1.82, 1.294, 14.215], [-9.1, 1.257, 14.247], [-9.033, 6.235, 14.225], [-10.836, -4.605, 14.232], [-3.616, 0.424, 14.273], [-10.918, 0.406, 14.232], [-3.599, -4.572, 14.142], [-7.215, 7.121, 14.427], [-7.264, 2.075, 14.331], [-7.261, -7.886, 14.279], [-7.232, -2.91, 14.375], [-8.407, -0.361, 14.991], [-8.377, -5.362, 15.039], [-8.435, 4.596, 15.043], [-1.176, -0.319, 14.977], [-11.761, -2.139, 14.947], [-4.702, 2.834, 15.015], [-11.97, 2.869, 14.916], [-4.622, -2.134, 14.908], [-3.435, 1.518, 16.882], [-7.366, -4.122, 16.984], [-5.337, 5.369, 16.124], [-3.156, -0.85, 16.805], [-7.709, -1.631, 17.062], [-12.548, -2.274, 17.228], [-8.004, 0.904, 17.215], [-13.169, -0.011, 15.896], [-9.566, 2.273, 15.942], [-6.439, -6.349, 16.593], [-9.662, 6.98, 15.978], [-10.309, -5.986, 16.765], [-5.264, -2.68, 17.277], [-9.964, -3.251, 16.814], [-8.068, -8.413, 16.887], [-5.718, 0.079, 16.317], [-10.467, -0.506, 16.825], [-6.761, 3.128, 16.792], [-11.812, 1.895, 17.299], [-7.629, 5.749, 17.248], [-3.523, -5.403, 16.669], [-7.783, 8.528, 17.146], [-9.411, -7.514, 19.072], [-5.283, -4.072, 19.326], [-10.039, -4.848, 19.175], [-1.475, -0.12, 19.149], [-6.117, -1.131, 19.178], [-10.712, -2.155, 19.15], [-6.662, 1.528, 19.209], [-11.235, 0.523, 19.343], [-7.317, 4.136, 19.258], [-11.948, 3.462, 19.264], [-7.986, 7.07, 19.376], [-4.731, 3.302, 19.041], [-8.105, -3.065, 19.255], [-5.418, 5.997, 19.174], [-4.132, 0.57, 19.18], [-8.752, -0.352, 19.264], [-13.349, -1.12, 19.312], [-9.347, 2.419, 19.023], [-6.672, -8.407, 19.251], [-9.921, 5.162, 19.207], [-7.423, -5.757, 19.065], [-3.329, -2.122, 19.177], [-4.926, 1.838, 21.44], [-8.238, -4.518, 21.44], [-5.588, 4.562, 21.44], [-4.264, -0.886, 21.44], [-8.9, -1.794, 21.44], [-6.25, 7.286, 21.44], [-9.562, 0.93, 21.44], [-14.198, 0.022, 21.44], [-10.224, 3.654, 21.44], [-7.575, -7.242, 21.44], [-3.601, -3.61, 21.44], [-10.224, -6.334, 21.441], [-6.251, -2.702, 21.441], [-10.887, -3.61, 21.441], [-2.277, 0.93, 21.441], [-6.913, 0.022, 21.441], [-11.549, -0.886, 21.441], [-7.575, 2.746, 21.441], [-12.212, 1.838, 21.441], [-8.238, 5.47, 21.441], [-5.588, -5.426, 21.441], [-8.9, 8.194, 21.441], [-3.102, 2.195, 23.656], [-6.414, -4.161, 23.656], [-11.05, -5.069, 23.656], [-2.44, -0.529, 23.656], [-7.076, -1.437, 23.656], [-11.712, -2.345, 23.656], [-7.738, 1.287, 23.656], [-12.374, 0.379, 23.656], [-8.4, 4.011, 23.656], [-5.751, -6.885, 23.656], [-9.063, 6.735, 23.656], [-5.751, 3.103, 23.657], [-9.063, -3.253, 23.657], [-6.414, 5.827, 23.657], [-5.089, 0.379, 23.657], [-9.725, -0.529, 23.657], [-7.076, 8.551, 23.657], [-10.387, 2.195, 23.657], [-7.738, -8.701, 23.657], [-11.05, 4.919, 23.657], [-8.4, -5.977, 23.657], [-4.426, -2.345, 23.657]]}, "structure_relaxed_by_DFT": {"cell_angstrom": [[-7.286, 9.988, 0.0], [-7.286, -9.988, 0.0], [0.0, 0.0, 29.157]], "elements": ["V", "V", "V", "V", "V", "V", "V", "V", "V", "V", "V", "V", "V", "V", "V", "V", "C", "C", "C", "C", "C", "C", "C", "C", "C", "C", "C", "C", "C", "C", "C", "C", "V", "V", "V", "V", "V", "V", "V", "V", "V", "V", "V", "V", "V", "V", "V", "V", "V", "V", "V", "V", "V", "V", "V", "V", "V", "V", "V", "V", "V", "V", "V", "V", "C", "C", "C", "C", "C", "C", "C", "C", "C", "C", "C", "C", "C", "C", "C", "C", "V", "V", "V", "V", "V", "V", "V", "V", "V", "V", "V", "V", "V", "V", "V", "V", "V", "V", "V", "V", "V", "V", "V", "V", "V", "V", "V", "V", "V", "V", "V", "V", "C", "C", "C", "C", "C", "C", "C", "C", "C", "C", "C", "C", "C", "C", "C", "C", "V", "V", "V", "V", "V", "V", "V", "V", "V", "V", "V", "V", "V", "V", "V", "V", "Cu", "Cu", "Cu", "Cu", "Cu", "Cu", "Cu", "Cu", "Cu", "Cu", "Cu", "Au", "Au", "Au", "Au", "Au", "Au", "Au", "Au", "Au", "Au", "Au", "Cu", "Cu", "Cu", "Cu", "Cu", "Cu", "Cu", "Cu", "Cu", "Cu", "Cu", "Au", "Au", "Au", "Au", "Au", "Au", "Au", "Au", "Au", "Au", "Au", "Cu", "Cu", "Cu", "Cu", "Cu", "Cu", "Cu", "Cu", "Cu", "Cu", "Cu", "Au", "Au", "Au", "Au", "Au", "Au", "Au", "Au", "Au", "Au", "Au", "Cu", "Cu", "Cu", "Cu", "Cu", "Cu", "Cu", "Cu", "Cu", "Cu", "Cu", "Au", "Au", "Au", "Au", "Au", "Au", "Au", "Au", "Au", "Au", "Au"], "positions_angstrom": [[-10.632, -2.856, 5.5], [-3.346, 2.138, 5.5], [-10.632, 2.138, 5.5], [-3.346, -2.856, 5.5], [-6.988, 5.353, 5.5], [-6.988, 0.359, 5.5], [-14.273, 0.359, 5.5], [-6.988, -4.635, 5.5], [-11.749, -0.462, 6.363], [-4.463, 4.532, 6.363], [-4.463, -5.456, 6.363], [-4.463, -0.462, 6.363], [-8.106, -2.035, 6.362], [-8.106, -7.03, 6.362], [-8.106, 2.958, 6.362], [-8.106, 7.952, 6.362], [-13.554, -1.317, 5.989], [-6.268, 3.677, 5.989], [-6.268, -6.311, 5.989], [-6.268, -1.317, 5.989], [-9.911, -1.181, 5.989], [-9.911, -6.175, 5.989], [-9.911, 3.813, 5.989], [-2.626, -1.181, 5.989], [-7.427, -3.745, 7.144], [-7.427, -8.739, 7.144], [-7.427, 1.249, 7.144], [-7.427, 6.243, 7.144], [-11.07, -3.746, 7.144], [-3.784, 1.248, 7.144], [-11.07, 1.248, 7.144], [-3.784, -3.746, 7.144], [-9.254, -4.608, 7.074], [-1.968, 0.386, 7.074], [-9.254, 0.386, 7.074], [-9.254, 5.38, 7.074], [-5.611, 7.104, 7.074], [-5.611, 2.11, 7.074], [-12.897, 2.11, 7.074], [-5.611, -2.884, 7.074], [-10.301, -2.076, 7.968], [-3.015, 2.918, 7.968], [-10.301, 2.918, 7.968], [-3.015, -2.076, 7.968], [-13.944, -0.422, 7.967], [-6.658, 4.572, 7.967], [-6.658, -5.416, 7.967], [-6.658, -0.422, 7.967], [-7.798, -2.879, 8.883], [-7.798, -7.873, 8.883], [-7.798, 2.115, 8.883], [-7.798, 7.109, 8.883], [-4.155, 5.376, 8.883], [-4.155, 0.382, 8.883], [-11.441, 0.382, 8.883], [-4.155, -4.612, 8.883], [-8.856, -0.379, 9.702], [-8.856, -5.373, 9.702], [-8.856, 4.615, 9.702], [-1.57, -0.379, 9.702], [-12.499, -2.118, 9.702], [-5.213, 2.876, 9.702], [-5.213, -7.112, 9.702], [-5.213, -2.118, 9.702], [-7.048, 8.74, 9.756], [-7.048, 3.746, 9.756], [-7.048, -6.242, 9.756], [-7.048, -1.248, 9.756], [-10.691, -1.248, 9.756], [-3.406, 3.746, 9.756], [-10.691, 3.746, 9.756], [-3.406, -1.248, 9.756], [-8.194, -3.764, 10.656], [-8.186, -8.749, 10.648], [-8.19, 1.234, 10.648], [-8.187, 6.226, 10.648], [-11.831, -3.731, 10.66], [-4.549, 1.268, 10.649], [-11.829, 1.262, 10.652], [-4.547, -3.733, 10.647], [-6.366, 5.365, 10.703], [-6.37, 0.376, 10.694], [-13.654, 0.376, 10.694], [-6.373, -4.62, 10.701], [-10.014, -2.871, 10.702], [-2.727, 2.126, 10.697], [-10.013, 2.125, 10.696], [-2.726, -2.873, 10.695], [-11.079, -0.365, 11.538], [-3.787, 4.632, 11.546], [-11.078, 4.63, 11.532], [-3.791, -0.357, 11.514], [-7.441, -2.135, 11.523], [-7.432, -7.121, 11.535], [-7.426, 2.857, 11.529], [-7.428, 7.847, 11.528], [-12.293, -2.838, 12.419], [-5.006, 2.182, 12.393], [-12.312, 2.166, 12.395], [-5.024, -2.847, 12.392], [-8.658, -4.648, 12.418], [-1.371, 0.33, 12.383], [-8.676, 0.342, 12.392], [-8.664, 5.319, 12.39], [-13.349, -0.339, 13.26], [-6.064, 4.672, 13.3], [-6.079, -5.316, 13.283], [-6.08, -0.312, 13.252], [-9.716, -2.188, 13.286], [-2.428, 2.836, 13.257], [-9.716, 2.822, 13.267], [-2.43, -2.175, 13.263], [-11.523, -1.218, 13.313], [-4.244, 3.786, 13.331], [-11.547, 3.779, 13.285], [-4.262, -1.213, 13.24], [-7.908, -1.276, 13.264], [-7.904, -6.264, 13.308], [-7.884, 3.701, 13.281], [-7.892, 8.695, 13.274], [-5.401, 6.304, 14.243], [-5.401, 1.275, 14.218], [-12.696, 1.303, 14.201], [-5.417, -3.687, 14.244], [-9.037, -3.773, 14.288], [-1.772, 1.204, 14.185], [-9.047, 1.197, 14.224], [-9.06, 6.18, 14.196], [-10.87, -4.567, 14.274], [-3.627, 0.405, 14.193], [-10.899, 0.41, 14.29], [-3.643, -4.575, 14.234], [-7.265, 7.071, 14.257], [-7.236, 2.054, 14.225], [-7.281, -7.897, 14.237], [-7.257, -2.887, 14.211], [-8.3, -0.434, 14.968], [-8.322, -5.446, 15.042], [-8.3, 4.569, 14.97], [-1.013, -0.414, 14.966], [-12.018, -2.035, 15.026], [-4.682, 2.901, 15.027], [-11.973, 2.936, 14.991], [-4.669, -2.022, 14.947], [-2.396, 2.046, 15.869], [-6.002, -4.652, 15.943], [-5.54, 5.34, 15.966], [-2.897, -0.71, 16.64], [-6.616, -1.506, 16.675], [-11.024, -3.209, 16.979], [-7.629, 0.754, 17.006], [-13.165, 0.363, 15.84], [-9.308, 2.273, 15.882], [-6.779, -6.953, 16.615], [-9.475, 7.113, 15.892], [-10.376, -5.685, 16.791], [-4.463, -2.913, 17.265], [-8.45, -3.323, 16.717], [-7.968, -9.167, 17.278], [-5.031, 0.637, 16.677], [-10.183, -0.824, 16.744], [-6.724, 3.097, 16.721], [-11.36, 1.629, 17.166], [-7.703, 5.663, 17.208], [-3.347, -5.507, 16.748], [-6.868, 8.18, 16.767], [-8.884, -7.238, 18.663], [-4.479, -4.355, 19.225], [-9.115, -4.822, 19.022], [-0.365, -0.684, 19.21], [-5.158, -1.186, 19.03], [-9.778, -2.378, 19.034], [-6.009, 1.292, 19.026], [-10.357, 0.332, 19.189], [-6.626, 4.053, 19.112], [-11.197, 3.136, 19.155], [-6.976, 6.876, 19.271], [-4.158, 3.04, 19.042], [-6.969, -3.242, 18.989], [-4.635, 5.761, 19.078], [-3.1, 0.478, 18.984], [-7.895, -0.614, 19.075], [-12.305, -1.405, 18.852], [-8.617, 2.222, 18.936], [-5.951, -8.688, 19.123], [-9.288, 4.906, 19.19], [-6.613, -5.985, 18.997], [-2.45, -2.286, 18.991], [-4.147, 1.581, 21.27], [-7.458, -4.775, 21.27], [-4.809, 4.305, 21.27], [-3.484, -1.143, 21.27], [-8.121, -2.051, 21.27], [-5.471, 7.029, 21.27], [-8.783, 0.673, 21.27], [-13.419, -0.235, 21.27], [-9.445, 3.397, 21.27], [-6.796, -7.499, 21.27], [-2.822, -3.867, 21.27], [-9.445, -6.591, 21.27], [-5.471, -2.959, 21.27], [-10.108, -3.867, 21.27], [-1.497, 0.673, 21.27], [-6.134, -0.235, 21.27], [-10.77, -1.143, 21.27], [-6.796, 2.489, 21.27], [-11.432, 1.581, 21.27], [-7.458, 5.213, 21.27], [-4.809, -5.683, 21.27], [-8.121, 7.937, 21.27], [-2.322, 1.938, 23.486], [-5.634, -4.418, 23.486], [-10.27, -5.326, 23.486], [-1.66, -0.786, 23.486], [-6.296, -1.694, 23.486], [-10.933, -2.602, 23.486], [-6.959, 1.03, 23.486], [-11.595, 0.122, 23.486], [-7.621, 3.754, 23.486], [-4.972, -7.142, 23.486], [-8.284, 6.478, 23.486], [-4.972, 2.846, 23.486], [-8.284, -3.51, 23.486], [-5.634, 5.57, 23.486], [-4.31, 0.122, 23.486], [-8.946, -0.786, 23.486], [-6.296, 8.294, 23.486], [-9.608, 1.938, 23.486], [-6.959, -8.958, 23.486], [-10.27, 4.662, 23.486], [-7.621, -6.234, 23.486], [-3.647, -2.602, 23.486]]}, "work_of_adhesion_is_capped": "The calculated work to part is larger than the metal's own work of cohesion, so the work of adhesion is the latter. The work to part is the interface's, and a margin of under about 0.1 J/m² doesn't settle which would break first.", "notes_on_the_results": {"warnings": ["The first layer's atoms have moved sideways against one another by 0.9 Å in rms, so that layer has turned or rearranged under the rest of the film, and the results are for that structure. In PET-MAD this placing takes 2.57 J/m² to part, against a median of 2.57 for all 16."]}, "run_times": ["search of a film's placings with PET-MAD (232 atoms): 312 s on 16 vCPUs (Intel Xeon).", "r²SCAN+rVV10 relaxation of a slab, 7 runs (88 to 232 atoms): 99 to 5,167 s each on 16 vCPUs (AMD EPYC, Intel Xeon)."]}